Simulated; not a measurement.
{"formula": "NbP4S10Cl5", "space_group": "P-1", "property": "electric field gradients and quadrupole couplings", "method": {"name": "r²SCAN+rVV10", "program": "dft", "known_error": "In our tests on 74 crystals, 83 quadrupole couplings of various elements lay typically 10% from the measured ones, and within 25% four times in five, though small ones can be far off."}, "notes": ["The gradients are for atoms at rest. Vzz is the tensor's principal value of largest size. A coupling is the size of eQVzz/h, for the isotope's tabulated quadrupole moment Q (Stone, IAEA, INDC(NDS)-0833, 2021). A site's number counts its element's sites in the structure's order."], "caution": "Some of these results are doubtful; see the notes after them.", "structure": {"cell": {"a": 9.532, "b": 10.846, "c": 11.414, "alpha": 71.39, "beta": 68.24, "gamma": 67.61}, "sites": [["Nb", "2i", 0.0467, 0.1334, 0.336], ["P", "2i", 0.0097, 0.3285, 0.7597], ["P", "2i", 0.3026, 0.0422, 0.8416], ["P", "2i", 0.3073, 0.3572, 0.8432], ["P", "2i", 0.3896, 0.2695, 0.5565], ["S", "2i", 0.0611, 0.1208, 0.8506], ["S", "2i", 0.0652, 0.4358, 0.8531], ["S", "2i", 0.1477, 0.3492, 0.5658], ["S", "2i", 0.2103, 0.5984, 0.2312], ["S", "2i", 0.349, 0.854, 0.9267], ["S", "2i", 0.3563, 0.15, 0.9352], ["S", "2i", 0.3548, 0.4549, 0.9299], ["S", "2i", 0.4402, 0.0619, 0.6476], ["S", "2i", 0.4453, 0.3765, 0.6495], ["S", "2i", 0.5119, 0.2886, 0.379], ["Cl", "2i", 0.0739, 0.7852, 0.8228], ["Cl", "2i", 0.1363, 0.7076, 0.5429], ["Cl", "2i", 0.1416, 0.013, 0.5379], ["Cl", "2i", 0.2173, 0.9408, 0.2561], ["Cl", "2i", 0.2321, 0.2435, 0.2585]], "relaxed_in": "r²SCAN+rVV10", "starting_structure": "a calculated one from the Materials Project"}, "values": {"sites": {"Nb": {"Vzz_1e21_V_per_m2": -9.03, "asymmetry": 0.46, "isotope": "93Nb", "quadrupole_coupling_size_MHz": 69.9, "highest_NQR_line_MHz": 11.4}, "P1": {"Vzz_1e21_V_per_m2": -5.3, "asymmetry": 0.03}, "P2": {"Vzz_1e21_V_per_m2": -5.23, "asymmetry": 0.02}, "P3": {"Vzz_1e21_V_per_m2": -5.17, "asymmetry": 0.01}, "P4": {"Vzz_1e21_V_per_m2": -5.27, "asymmetry": 0.0}, "S1": {"Vzz_1e21_V_per_m2": -21.2, "asymmetry": 0.54, "isotope": "33S", "quadrupole_coupling_size_MHz": 35.6, "highest_NQR_line_MHz": 18.7}, "S2": {"Vzz_1e21_V_per_m2": -21.3, "asymmetry": 0.55, "isotope": "33S", "quadrupole_coupling_size_MHz": 35.8, "highest_NQR_line_MHz": 18.8}, "S3": {"Vzz_1e21_V_per_m2": -21.3, "asymmetry": 0.54, "isotope": "33S", "quadrupole_coupling_size_MHz": 35.8, "highest_NQR_line_MHz": 18.8}, "S4": {"Vzz_1e21_V_per_m2": 18.6, "asymmetry": 0.01, "isotope": "33S", "quadrupole_coupling_size_MHz": 31.1, "highest_NQR_line_MHz": 15.6}, "S5": {"Vzz_1e21_V_per_m2": 18.6, "asymmetry": 0.0, "isotope": "33S", "quadrupole_coupling_size_MHz": 31.2, "highest_NQR_line_MHz": 15.6}, "S6": {"Vzz_1e21_V_per_m2": -21.4, "asymmetry": 0.54, "isotope": "33S", "quadrupole_coupling_size_MHz": 35.8, "highest_NQR_line_MHz": 18.8}, "S7": {"Vzz_1e21_V_per_m2": 18.6, "asymmetry": 0.01, "isotope": "33S", "quadrupole_coupling_size_MHz": 31.2, "highest_NQR_line_MHz": 15.6}, "S8": {"Vzz_1e21_V_per_m2": -21.3, "asymmetry": 0.54, "isotope": "33S", "quadrupole_coupling_size_MHz": 35.7, "highest_NQR_line_MHz": 18.7}, "S9": {"Vzz_1e21_V_per_m2": -21.3, "asymmetry": 0.54, "isotope": "33S", "quadrupole_coupling_size_MHz": 35.8, "highest_NQR_line_MHz": 18.7}, "S10": {"Vzz_1e21_V_per_m2": 18.6, "asymmetry": 0.02, "isotope": "33S", "quadrupole_coupling_size_MHz": 31.1, "highest_NQR_line_MHz": 15.6}, "Cl1": {"Vzz_1e21_V_per_m2": 6.47, "asymmetry": 0.73, "Vzz_axis": "towards a neighbouring Nb", "isotope": "35Cl", "quadrupole_coupling_size_MHz": 12.8, "highest_NQR_line_MHz": 6.94}, "Cl2": {"Vzz_1e21_V_per_m2": 6.9, "asymmetry": 0.1, "Vzz_axis": "at 14° to its shortest bond (to Nb)", "isotope": "35Cl", "quadrupole_coupling_size_MHz": 13.6, "highest_NQR_line_MHz": 6.83}, "Cl3": {"Vzz_1e21_V_per_m2": -12.2, "asymmetry": 0.32, "Vzz_axis": "at 90° to its shortest bond (to Nb)", "isotope": "35Cl", "quadrupole_coupling_size_MHz": 24.1, "highest_NQR_line_MHz": 12.2}, "Cl4": {"Vzz_1e21_V_per_m2": 6.79, "asymmetry": 0.08, "Vzz_axis": "at 14° to its shortest bond (to Nb)", "isotope": "35Cl", "quadrupole_coupling_size_MHz": 13.4, "highest_NQR_line_MHz": 6.72}, "Cl5": {"Vzz_1e21_V_per_m2": 6.06, "asymmetry": 0.83, "Vzz_axis": "towards a neighbouring Nb", "isotope": "35Cl", "quadrupole_coupling_size_MHz": 12.0, "highest_NQR_line_MHz": 6.63}}}, "ground_state": {"method": "r²SCAN+rVV10", "program": "dft", "energy_above_hull_meV_per_atom": 0, "magnetic_order": "none"}, "notes_on_the_results": {"notes": ["By Löwdin's projections, Cl2's p orbital along the axis of Vzz holds 1.69 electrons, and the two across it 1.80 each on average; Cl3's p orbital along the axis of Vzz holds 1.90 electrons, and the two across it 1.74 each on average; Cl4's p orbital along the axis of Vzz holds 1.69 electrons, and the two across it 1.80 each on average. These counts move charge from anions to cations, so they compare only between sites with like neighbours, and to about 0.03 electron. In our tests an imbalance of under 0.2 electron followed the gradient poorly.", "Where the asymmetry is near 1, Vzz's sign and axis say little.", "The remaining notes are on the crystal's structure and ground state.", "In our tests on crystals of molecules, so narrow a gap in r²SCAN+rVV10 was typically 25 to 40% narrower than HSE06's."]}, "run_times": {"this_property": ["r²SCAN+rVV10 single point with electric field gradients (40 atoms, 48 k-points): 25 s on 16 vCPUs (AMD EPYC).", "r²SCAN+rVV10 single point (40 atoms, 48 k-points): 45 s on 16 vCPUs (Intel Xeon).", "Together these used 19 vCPU-minutes."]}}